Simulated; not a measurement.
{"material": "amorphous Si₈₆Ca₁₄ oxynitride with 64% N", "family": "silicate glasses and oxynitrides", "design": {"base": "Si", "second": "Ca", "second_percent": 14, "third": null, "third_percent": 0, "fourth": null, "fourth_percent": 0, "nitrogen": 64}, "nominal_atomic_percent": {"Ca": 5.81, "N": 37.43, "O": 21.06, "Si": 35.7}, "method": "The learned potential PET-MAD-S 1.6 cooled 6 melts of about 100 atoms (starting temperature 3900 to 4100 K) at 85 to 91 K/ps, with its pressure corrected to DFT's, to 45% of their starting temperature, and then to 300 K in a few ps. r²SCAN+rVV10 then relaxed each glass's atoms and volume at 0 K. Springs kept the hot anions from pairing. So fast a quench leaves more disorder than a real glass has, and the composition may really crystallise or unmix. VASP then calculated the cells in r²SCAN+rVV10 at one k-point, without spin. A cell counts as relaxed if no force is over 0.15 eV/Å. A learned potential proposes how the ions follow a strain or a field, and directions in which it slides are pinned. That can leave one cell's modulus a fifth too high. The moduli are Voigt's averages, an upper bound. Neighbours are counted within 1.32 times the cation's usual distance to its three nearest anions, and their means are over the cations. The mean bond length averages each kind of bond's median. The formation energy is from the elements' crystals and molecules, whose runs had their own cutoff and k-meshes, with no correction. The electrons' responses are plain r²SCAN's. The spectrum is of independent electrons on a finer mesh, with the empty bands raised by HSE06's shift. Tauc's line is fitted where α is 30,000 to 200,000 per cm, and no gap is given where it ends well below the cells' lowest transitions. The index is at 633 nm, from ε∞ in a finite field, with that spectrum's dispersion.", "check_against_measurements": {"summary": "Against measurements on dense films and bulk glasses of oxides and oxynitrides, this method's mean error, and its root-mean-square error in a change, were: density 1% low and 5% (45 cases); Young's modulus 18% low and 21% (29 cases); index 1% high and 3% (34 cases); dielectric constant κ 3% low and 37% (76 cases); Tauc gap 13% low and 23% (31 cases, and 1 with no value). Over amorphous materials of all sorts, they were 1% high and 2% for 50 bond lengths, and 1% high and 13% for 53 coordination numbers. No formation energy or thermal conductivity was compared.", "properties": {"density": {"bar": "met", "least_change_taken_as_resolved": "12%"}, "Young's modulus": {"bar": "missed, with an error in a change of 21% (23% among films), against a bar of 11% and 64% for predicting no change", "least_change_taken_as_resolved": "26%"}, "refractive index": {"bar": "missed, with an error in a change of 4.1% among films, against a bar of 3.5% and 19% for predicting no change", "least_change_taken_as_resolved": "7%"}, "dielectric constant κ": {"bar": "missed, with an error in a change of 37% (45% among films), against a bar of 15% and 90% for predicting no change", "least_change_taken_as_resolved": "45%"}, "Tauc gap": {"bar": "missed, with an error in a change of 23%, against a bar of 9% and 39% for predicting no change", "least_change_taken_as_resolved": "26%"}, "mean bond length": {"bar": "missed, with an error in a change of 2.7% among films, against a bar of 2% and 22% for predicting no change", "least_change_taken_as_resolved": "4%"}, "mean coordination number": {"bar": "missed, with an error in a change of 13% (15% among films), against a bar of 10% and 69% for predicting no change", "least_change_taken_as_resolved": "17%"}}}, "density_g_per_cm3": {"mean": 2.943, "standard_error": 0.032, "cells": 6}, "youngs_modulus_gpa": {"mean": 182.856, "standard_error": 6.577, "cells": 6}, "refractive_index": {"mean": 1.883, "standard_error": 0.013, "cells": 4}, "static_dielectric_constant": {"mean": 8.993, "standard_error": 0.414, "cells": 4}, "tauc_gap_ev": {"mean": 4.96, "standard_error": 0.121, "cells": 4}, "mean_coordination": {"mean": 4.364, "standard_error": 0.024, "cells": 6}, "mean_bond_length_angstrom": {"mean": 1.882, "standard_error": 0.006, "cells": 6}, "formation_energy_ev_per_atom": {"mean": -1.775, "standard_error": 0.006, "cells": 6}, "reuss_lower_bound_on_youngs_modulus_gpa": 177.791, "neighbours": {"Ca": {"N": {"number": 3.714, "median_distance_angstrom": 2.554}, "O": {"number": 2.771, "median_distance_angstrom": 2.504}}, "N": {"Ca": {"number": 0.575, "median_distance_angstrom": 2.554}, "Si": {"number": 2.743, "median_distance_angstrom": 1.735}}, "O": {"Ca": {"number": 0.77, "median_distance_angstrom": 2.504}, "Si": {"number": 1.937, "median_distance_angstrom": 1.653}}, "Si": {"N": {"number": 2.884, "median_distance_angstrom": 1.735}, "O": {"number": 1.135, "median_distance_angstrom": 1.653}}}, "spectrum": {"note": "Near and below the gap it includes the defect states that so fast a quench leaves.", "photon_energy_ev": [4.0, 4.5, 5.0, 5.5, 6.0, 6.5, 7.0, 7.5, 8.0], "epsilon_2": [0.004, 0.013, 0.061, 0.173, 0.46, 0.865, 1.447, 2.032, 2.476]}, "notes_on_the_results": {"remarks": ["HSE06's highest filled and lowest empty levels at Γ, which may be a defect's, lie 3.95, 4.11, 4.82, 4.36 eV apart in the cells. It puts the six levels on each side of the gap 0.97 eV further apart, on average, than r²SCAN does.", "Tauc's line is fitted to the cells' mean r²SCAN spectrum of independent electrons, raised by that much, where α is 30,000 to 200,000 cm⁻¹. α first reaches 10,000 cm⁻¹ at 5.20 eV and 100,000 cm⁻¹ at 6.40 eV.", "The cells' own indices are 1.907, 1.853, 1.902, 1.871, and those cells' mean density is 2.944 g/cm³."]}, "run_times": ["melt and quench on the learned potential PET-MAD-S 1.6 (with VASP's single points, to correct its pressure), 6 runs (97 to 101 atoms): 4,890 to 7,590 s each on 4 vCPUs (AMD EPYC, Intel Xeon).", "r²SCAN+rVV10 relaxation in VASP, 6 runs (97 to 101 atoms): 204 to 610 s each on 16 vCPUs (AMD EPYC, Intel Xeon).", "r²SCAN response to a field in VASP, 4 runs (97 to 101 atoms): 793 to 1,338 s each on 16 vCPUs (AMD EPYC, Intel Xeon).", "r²SCAN+rVV10 force constants in VASP, 4 runs (97 to 101 atoms): 364 to 515 s each on 16 vCPUs (AMD EPYC, Intel Xeon).", "r²SCAN+rVV10 elastic constants in VASP, 6 runs (97 to 101 atoms): 708 to 874 s each on 16 vCPUs (AMD EPYC).", "HSE06 levels in VASP, 4 runs (97 to 101 atoms): 126 to 147 s each on 16 vCPUs (AMD EPYC, Intel Xeon).", "r²SCAN optical spectrum in VASP, 4 runs (97 to 101 atoms): 318 to 595 s each on 16 vCPUs (AMD EPYC, Intel Xeon)."]}